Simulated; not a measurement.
{"material": "PdAs₂ on ZnO(10-10)", "family": "contacts to zinc oxide and gallium oxide", "design": {"semiconductor": "ZnO", "face": "(10-10)", "contact": "PdAs2"}, "name": "PdAs₂ on ZnO(10-10)", "semiconductor": "ZnO", "semiconductor_face": "(10-10)", "contact": "PdAs2", "contact_structure": "relaxed from COD 9012346", "contact_space_group": "Pa-3", "spin": "none, so any magnetic order is left out", "terminating_element": null, "segregated_element": null, "method": "Periodic cells of alternating semiconductor and contact, each with two interfaces and its own orientation of the contact, which takes the strain. The learned potential PET-MAD chose each cell's endings and arrangement. Our DFT code then relaxed all but the semiconductor's middle in r²SCAN (PAW, 480 eV). A barrier joins r²SCAN's Fermi level to the bulk's HSE06 band edges through the electrostatic potential in that middle, with spin–orbit coupling in the valence edge. It and the interface energy are means of the cell's two interfaces. The interface energy is against the bulk semiconductor and the strained contact, whose strain energy is the learned potential's, at the chemical potentials given, which are in the middle of any range that is left free, and against the pure element for any added atoms. That with no reservoir has each cell at the potentials that favour it least, of those that the two crystals allow. A relaxation has settled once its forces are under 0.12 eV/Å and the next step promises under 0.03 eV, or once they are under 0.35 eV/Å and two steps have gained under 0.03 eV.", "check_against_measurements": {"summary": "This method failed its comparison with measurements on such contacts. Against published electron barriers of 28 contacts on ZnO and β-Ga₂O₃, it was 0.57 eV off (root mean square), and 0.28 eV too low on average. The difference between two contacts was 0.75 eV off, which is worse than the 0.25 eV of predicting none, as it makes barriers vary with the metal far more than measured ones do. Compounds and interface energies are unchecked. That comparison came before the search was made to favour stoichiometric faces, and a rerun of most of its cases was still worse than predicting none. The calculated gaps of ZnO and β-Ga₂O₃ are only 2.50 and 4.19 eV, against a measured 3.35 (as quoted in Allen's thesis, University of Canterbury, 2008) and 4.88 (as quoted by Mock et al., Physical Review B 96, 245205, 2017), so hole barriers are probably too low. So these values are this method's, and aren't known to be a real contact's.", "properties": {}}, "notes": ["with one cell, the barrier is that of the arrangement found, and another search could give a different one", "arsenic's chemical potential is against its layers as r²SCAN relaxed them, which lie much further apart than in grey arsenic", "every interface is clean and at 0 K; the search lets the outer 3 to 4 Å of each crystal mix, which for a reactive metal can take up most or all of the contact, as that may be only 11 Å thick", "the search is short and can miss the lowest arrangement, and the barriers have no image lowering or band bending", "the k-mesh is shifted to leave out the zone's centre, so states at a band's very edge aren't sampled; a negative barrier means that the Fermi level lies in the band, and its size is rough", "VASP supplied the band edges' small steps from the k-mesh to the true extrema, and the spin–orbit shift", "in choosing the cells, any more or less O than a stoichiometric face has was priced at whichever end of the semiconductor's range of chemical potentials favours it least"], "caution": "Some of these results are doubtful; see the notes after them.", "electron_barrier_eV": -0.04, "hole_barrier_eV": 2.54, "hse06_band_gap_eV": 2.5, "interface_energy_J_per_m2": 1.36, "interface_energy_with_no_reservoir_J_per_m2": 1.4, "values_are": "means over the cells", "cells_without_a_result": 0, "barrier_standard_error_eV": 0.27, "barrier_standard_error_is": "from the 0.27 eV by which such a contact's cells usually scatter", "chemical_potentials_against_the_elements_eV": {"Zn": -1.64, "O": -1.64, "Pd": -0.52, "As": -0.26}, "cells": [{"contact_face": "(110)", "contact_strains_percent": [6.2, -6.9], "area_angstrom2": 50.8, "formula": "As25O48Pd12Zn48", "electron_barrier_eV": -0.04, "hole_barrier_eV": 2.54, "interface_energy_J_per_m2": 1.36, "rough_electron_barriers_at_the_semiconductors_upper_and_lower_faces_from_the_field_in_its_middle_eV": [0.23, -0.31], "k_mesh": [4, 4, 1], "largest_force_eV_per_angstrom": 0.112, "relaxation_settled": true, "thickest_mixed_layer_angstrom": 0.0, "contact_atoms": 37, "contact_atoms_over_3.6_angstrom_from_the_semiconductors": 25, "structure_from_the_learned_potential": {"lattice_angstrom": [[3.239, 5.226, 0.0], [-6.478, 5.226, 0.0], [1.322, -4.319, 36.335]], "species": ["As", "As", "As", "Pd", "Pd", "As", "As", "As", "Zn", "Zn", "O", "Zn", "O", "O", "O", "O", "Zn", "O", "Zn", "Zn", "Zn", "Zn", "O", "O", "O", "Zn", "O", "O", "O", "Zn", "Zn", "Zn", "Zn", "O", "Zn", "O", "Zn", "O", "Zn", "O", "Zn", "O", "Zn", "O", "Zn", "O", "Zn", "O", "Zn", "O", "Zn", "O", "Zn", "O", "Zn", "O", "Zn", "O", "Zn", "O", "Zn", "O", "Zn", "O", "Zn", "O", "Zn", "O", "Zn", "O", "Zn", "O", "Zn", "O", "Zn", "O", "Zn", "O", "Zn", "O", "Zn", "Zn", "Zn", "O", "O", "O", "O", "Zn", "Zn", "O", "Zn", "O", "Zn", "O", "O", "Zn", "Zn", "O", "Zn", "O", "Zn", "O", "O", "Zn", "As", "As", "Pd", "As", "Pd", "As", "As", "As", "Pd", "Pd", "As", "As", "As", "As", "Pd", "Pd", "As", "As", "As", "As", "Pd", "Pd", "As", "As", "As", "As", "Pd", "Pd", "As"], "cartesian_positions_angstrom": [[1.794, 5.523, -14.199], [-1.436, 4.415, -13.792], [0.872, 2.324, -13.008], [-3.546, 8.976, -13.006], [-0.11, 6.384, -12.881], [-4.86, 5.255, -12.766], [-1.517, 2.616, -12.084], [-2.046, 7.403, -11.805], [-4.815, 5.201, -10.333], [-1.626, 5.373, -10.37], [-1.62, 3.338, -10.337], [1.611, 5.124, -10.282], [-1.611, 8.378, -10.2], [1.617, 3.238, -10.184], [0.003, 0.607, -9.432], [0.025, 5.848, -9.363], [0.044, 2.58, -9.335], [-3.255, 5.77, -9.287], [0.045, 7.812, -9.279], [-3.34, 7.759, -9.257], [-3.235, 10.44, -7.501], [-0.004, 5.197, -7.466], [-0.025, 3.218, -7.486], [-3.226, 3.215, -7.459], [-3.23, 8.462, -7.445], [-3.24, 5.195, -7.402], [1.624, 5.829, -6.567], [-4.877, 5.856, -6.551], [-1.607, 5.842, -6.538], [-4.871, 7.84, -6.525], [-1.618, 7.821, -6.512], [-1.612, 2.58, -6.508], [-1.617, 5.227, -4.647], [-1.62, 3.247, -4.675], [-4.862, 5.234, -4.658], [-1.617, 8.48, -4.674], [1.621, 5.231, -4.663], [1.617, 3.251, -4.678], [-3.239, 2.62, -3.74], [0.0, 5.866, -3.74], [-3.239, 7.846, -3.74], [-3.239, 5.866, -3.74], [0.0, 2.62, -3.74], [0.0, 0.64, -3.74], [0.0, 5.233, -1.87], [0.0, 3.253, -1.87], [-3.239, 5.233, -1.87], [-3.239, 3.253, -1.87], [0.0, 0.008, -1.87], [-3.239, 8.479, -1.87], [-1.619, 2.62, -0.935], [1.619, 5.866, -0.935], [-1.619, 7.846, -0.935], [-1.619, 5.866, -0.935], [1.619, 2.62, -0.935], [-4.858, 5.866, -0.935], [1.619, 5.233, 0.935], [1.619, 3.253, 0.935], [-1.619, 5.233, 0.935], [-1.619, 3.253, 0.935], [-4.858, 5.233, 0.935], [-1.619, 8.479, 0.935], [0.0, 2.62, 1.87], [0.0, 0.64, 1.87], [-3.239, 2.62, 1.87], [0.0, 5.866, 1.87], [-3.239, 7.846, 1.87], [-3.239, 5.866, 1.87], [0.0, 0.008, 3.74], [-3.239, 8.479, 3.74], [0.0, 5.233, 3.74], [0.0, 3.253, 3.74], [-3.239, 5.233, 3.74], [-3.239, 3.253, 3.74], [1.622, 2.618, 4.658], [-4.863, 5.863, 4.676], [-1.618, 2.614, 4.652], [1.623, 5.86, 4.683], [-1.625, 7.848, 4.661], [-1.617, 5.868, 4.667], [-1.601, 5.222, 6.518], [-4.879, 5.231, 6.536], [1.637, 5.226, 6.545], [1.623, 3.246, 6.534], [-1.615, 3.238, 6.533], [-1.645, 8.477, 6.54], [-3.243, 5.889, 7.412], [-0.014, 7.796, 7.388], [0.012, 2.601, 7.44], [0.015, 5.831, 7.474], [-3.256, 7.867, 7.486], [0.005, 0.614, 7.544], [-3.099, 5.222, 9.217], [-3.275, 3.256, 9.25], [0.031, 3.224, 9.316], [0.02, 5.222, 9.38], [3.174, 5.235, 9.424], [-3.306, 8.477, 9.405], [-1.641, 2.617, 10.11], [-1.595, 5.888, 10.183], [-1.629, 7.767, 10.18], [-4.798, 5.841, 10.309], [1.596, 5.904, 10.349], [1.59, 2.663, 10.429], [-4.14, 4.82, 11.759], [-1.86, 3.194, 12.553], [0.945, 5.922, 12.571], [0.598, 3.396, 12.581], [-2.454, 8.486, 12.695], [-3.501, 6.419, 13.488], [2.973, 5.276, 13.727], [-0.265, 6.037, 14.661], [0.944, 2.005, 14.718], [-2.29, 4.57, 14.694], [-1.072, 8.349, 14.75], [2.145, 4.024, 15.685], [-1.096, 2.732, 15.914], [-5.116, 5.891, 16.872], [-2.299, 8.515, 16.895], [0.954, 5.92, 16.89], [-2.719, 5.91, 16.872], [-0.214, 3.879, 17.872], [-0.229, 7.815, 18.091], [-3.521, 8.671, 19.055], [-2.265, 4.596, 19.042], [0.945, 1.994, 19.067], [2.146, 5.772, 19.115], [-1.055, 6.598, 20.049], [-4.343, 5.327, 20.202], [-1.811, 3.251, 21.209], [0.98, 5.923, 21.343], [-2.251, 8.526, 21.184], [0.591, 3.336, 21.269]]}, "structure_relaxed_in_r2scan": {"lattice_angstrom": [[3.239, 5.226, 0.0], [-6.478, 5.226, 0.0], [1.337, -4.319, 36.298]], "species": ["As", "As", "As", "Pd", "Pd", "As", "As", "As", "Zn", "Zn", "O", "Zn", "O", "O", "O", "O", "Zn", "O", "Zn", "Zn", "Zn", "Zn", "O", "O", "O", "Zn", "O", "O", "O", "Zn", "Zn", "Zn", "Zn", "O", "Zn", "O", "Zn", "O", "Zn", "O", "Zn", "O", "Zn", "O", "Zn", "O", "Zn", "O", "Zn", "O", "Zn", "O", "Zn", "O", "Zn", "O", "Zn", "O", "Zn", "O", "Zn", "O", "Zn", "O", "Zn", "O", "Zn", "O", "Zn", "O", "Zn", "O", "Zn", "O", "Zn", "O", "Zn", "O", "Zn", "O", "Zn", "Zn", "Zn", "O", "O", "O", "O", "Zn", "Zn", "O", "Zn", "O", "Zn", "O", "O", "Zn", "Zn", "O", "Zn", "O", "Zn", "O", "O", "Zn", "As", "As", "Pd", "As", "Pd", "As", "As", "As", "Pd", "Pd", "As", "As", "As", "As", "Pd", "Pd", "As", "As", "As", "As", "Pd", "Pd", "As", "As", "As", "As", "Pd", "Pd", "As"], "cartesian_positions_angstrom": [[1.83, 5.555, -14.194], [-1.389, 4.472, -13.821], [0.943, 2.366, -13.036], [-3.477, 9.028, -13.012], [-0.051, 6.436, -12.895], [-4.814, 5.31, -12.776], [-1.479, 2.693, -12.123], [-2.028, 7.382, -11.778], [-4.828, 5.216, -10.344], [-1.667, 5.403, -10.32], [-1.63, 3.38, -10.357], [1.608, 5.152, -10.334], [-1.607, 8.402, -10.193], [1.61, 3.279, -10.142], [-0.014, 0.63, -9.435], [0.023, 5.866, -9.371], [0.036, 2.6, -9.342], [-3.299, 5.785, -9.248], [0.051, 7.826, -9.296], [-3.339, 7.78, -9.268], [-3.242, 10.446, -7.526], [-0.004, 5.201, -7.489], [-0.035, 3.224, -7.477], [-3.226, 3.212, -7.457], [-3.23, 8.469, -7.436], [-3.254, 5.19, -7.39], [1.619, 5.827, -6.565], [-4.893, 5.861, -6.541], [-1.608, 5.841, -6.538], [-4.874, 7.845, -6.534], [-1.621, 7.818, -6.52], [-1.616, 2.576, -6.508], [-1.616, 5.226, -4.655], [-1.62, 3.247, -4.669], [-4.865, 5.232, -4.663], [-1.616, 8.478, -4.671], [1.622, 5.229, -4.671], [1.616, 3.25, -4.675], [-3.239, 2.62, -3.74], [0.0, 5.866, -3.74], [-3.239, 7.846, -3.74], [-3.239, 5.866, -3.74], [0.0, 2.62, -3.74], [0.0, 0.64, -3.74], [0.0, 5.233, -1.87], [0.0, 3.253, -1.87], [-3.239, 5.233, -1.87], [-3.239, 3.253, -1.87], [0.0, 0.008, -1.87], [-3.239, 8.479, -1.87], [-1.619, 2.62, -0.935], [1.619, 5.866, -0.935], [-1.619, 7.846, -0.935], [-1.619, 5.866, -0.935], [1.619, 2.62, -0.935], [-4.858, 5.866, -0.935], [1.619, 5.233, 0.935], [1.619, 3.253, 0.935], [-1.619, 5.233, 0.935], [-1.619, 3.253, 0.935], [-4.858, 5.233, 0.935], [-1.619, 8.479, 0.935], [0.0, 2.62, 1.87], [0.0, 0.64, 1.87], [-3.239, 2.62, 1.87], [0.0, 5.866, 1.87], [-3.239, 7.846, 1.87], [-3.239, 5.866, 1.87], [0.0, 0.008, 3.74], [-3.239, 8.479, 3.74], [0.0, 5.233, 3.74], [0.0, 3.253, 3.74], [-3.239, 5.233, 3.74], [-3.239, 3.253, 3.74], [1.622, 2.618, 4.671], [-4.864, 5.864, 4.67], [-1.617, 2.614, 4.665], [1.623, 5.86, 4.678], [-1.625, 7.844, 4.669], [-1.618, 5.865, 4.663], [-1.616, 5.221, 6.528], [-4.893, 5.23, 6.538], [1.626, 5.228, 6.551], [1.607, 3.249, 6.537], [-1.625, 3.238, 6.538], [-1.661, 8.478, 6.538], [-3.26, 5.894, 7.405], [-0.03, 7.796, 7.402], [0.002, 2.609, 7.472], [0.002, 5.833, 7.465], [-3.27, 7.871, 7.505], [-0.006, 0.619, 7.542], [-3.146, 5.243, 9.226], [-3.31, 3.277, 9.24], [0.008, 3.233, 9.338], [-0.008, 5.23, 9.392], [3.137, 5.242, 9.432], [-3.334, 8.485, 9.406], [-1.686, 2.654, 10.132], [-1.629, 5.924, 10.148], [-1.653, 7.802, 10.222], [-4.842, 5.846, 10.335], [1.564, 5.929, 10.335], [1.573, 2.686, 10.472], [-4.238, 4.804, 11.777], [-1.814, 3.198, 12.568], [0.935, 5.939, 12.579], [0.605, 3.416, 12.642], [-2.501, 8.456, 12.744], [-3.492, 6.355, 13.462], [3.007, 5.309, 13.69], [-0.25, 6.053, 14.656], [0.996, 2.002, 14.732], [-2.265, 4.55, 14.71], [-1.051, 8.337, 14.752], [2.202, 4.025, 15.642], [-1.056, 2.725, 15.921], [-5.065, 5.879, 16.857], [-2.256, 8.526, 16.89], [1.01, 5.914, 16.857], [-2.691, 5.905, 16.872], [-0.156, 3.867, 17.845], [-0.188, 7.829, 18.074], [-3.488, 8.697, 19.046], [-2.195, 4.612, 19.012], [0.998, 1.995, 19.05], [2.208, 5.779, 19.074], [-0.984, 6.605, 20.013], [-4.262, 5.34, 20.181], [-1.735, 3.291, 21.164], [1.043, 5.957, 21.294], [-2.193, 8.545, 21.154], [0.651, 3.388, 21.24]]}}], "notes_on_the_results": {"notes": ["at electron barriers under 0.37 eV the Fermi level is inside r²SCAN's own conduction band, whose electrons may hold the barrier up"]}, "run_times": ["structure search with the learned potential PET-MAD (133 atoms): 706 s on 16 vCPUs (AMD EPYC).", "r²SCAN relaxation in our DFT code (133 atoms): 150 s on 16 vCPUs (AMD EPYC).", "r²SCAN single point in our DFT code (133 atoms): 518 s on 16 vCPUs (AMD EPYC)."]}